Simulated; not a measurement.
{"material": "amorphous SiO₂/largely crystalline HfO₂ with an oxide layer of 50% Eu and 50% Rb", "family": "dipole layers between amorphous silica and largely crystalline hafnia", "design": {"dopant": "Eu", "codopant": "Rb", "share": 50}, "added_cations_1e14_per_cm2": {"Eu": 3.63, "Rb": 3.63}, "method": "Learned potentials made this structure. NEP89 quenched the two films, and PET-MAD relaxed them, and then, with every mass set to 25 u, melted the middle of the stack at 5000 K, held it at 3200 K for 4.5 ps, cooled it to 1400 K in 9 ps and then to 100 K, and relaxed it. r²SCAN in VASP at 420 eV (PAW, Γ point, dipole correction) then relaxed it for up to 12 steps, towards 0.12 eV/Å. Atoms tagged 0 stayed where the potentials put them, and those tagged 2 moved as one body. A threshold shift is the vacuum step of a blank, which is the same stack with a layer of HfO₂, less this stack's. The learned potential is poor for open 4f shells, so it melted Y in place of Eu, and only the DFT relaxation tells the two apart. There Eu is trivalent, with its 4f electrons held in the core, so their levels are left out of the gap. Our DFT code has no PAW file of Eu, Gd or Yb with 4f in the core, so VASP calculated these cells. The undoped ones are our DFT code's.", "check_against_measurements": "This method missed its check: for six elements, differences between mean shifts were 0.32 V off, where 0.25 was allowed and predicting no change gives 0.44. That supports a large change's direction, and not its size. The other quantities are unchecked. No measured shift was compared for Eu. No measured shift was compared for Rb.", "limits": "There is no silicon channel, gate metal or fixed charge, and the layer was put at the interface by hand. The potentials have no explicit long-range electrostatics. PET-MAD's energies favour large dipoles more than r²SCAN's do, so it probably exaggerates differences between layers. The slab's free faces can set its gap. The melt's height is fixed by an assumed volume for each oxide, which the added thickness mostly repeats.", "note": "This is one small glass. Its step scatters from glass to glass by 0.6 to 1.2 V, depending on the layer, so only the mean of many is a prediction. A state's shares are of its weight inside VASP's PAW spheres, and another division would give other shares.", "zero_of_the_shifts": "The blank only adds HfO₂ to HfO₂, which should shift nothing, yet its vacuum step lies 0.26 ± 0.05 V from that of the stack with no layer, for an unknown cause. So the zero of these shifts is unsure by about that much, and those from the blank were mostly more negative than the measured ones.", "threshold_shift_of_all_cells_V": {"mean": -1.35, "standard_error": 0.097, "cells": 124, "mean_from_the_stack_with_no_layer": -1.085}, "r2SCAN": {"vacuum_step_hafnia_less_silica_eV": 0.009, "slab_gap_eV": 3.815, "highest_filled_state_shares": {"O": 0.94, "Si": 0.0, "Hf": 0.06, "Rb": 0.0, "Eu": 0.0}, "lowest_empty_state_shares": {"O": 0.35, "Si": 0.09, "Hf": 0.21, "Rb": 0.07, "Eu": 0.28}, "threshold_shift_V": -1.471, "largest_force_left_eV_per_angstrom": 0.064, "dopants": {"Eu": {"effective_coordination_number": 5.55, "oxygen_bond_angstrom": 2.317, "share_of_its_oxygens_on_Si": 0.5, "share_of_its_oxygens_on_Hf": 0.5}, "Rb": {"effective_coordination_number": 7.0, "oxygen_bond_angstrom": 3.004, "share_of_its_oxygens_on_Si": 0.68, "share_of_its_oxygens_on_Hf": 0.42}}, "Si_O_Si_bridges": 44, "oxygens_on_one_Si": 9, "O_O_bonds": 0}, "structure_from_the_learned_potentials": {"cell_angstrom": [10.5, 10.5, 29.0], "elements": "O Si O O O O O O O O O O O Si Si Si O O Si Si O O O O Si Si O Si Si O Si O Si O O O O Si O Si Si O O O Si O O O O O Si O O O O O O O Si O Si O Si O O Si Si Si Si O O O Hf O O Hf Hf O O O O O O O O O O O O Hf O O O Hf O Hf O O O O O O Hf O Hf O O Hf Hf Hf O O Hf O O O Hf Hf O O O O Hf O Hf Hf O Hf O Hf O Hf O O Hf Hf O O O Hf O O O Hf O O Rb O O Eu Rb Eu Rb O O O Rb O Eu Eu", "tags": "0110011100010000110011011111000110010011100000101001011000011110001100111112112222211121222111121121222111221121222211221121212211222112221112121111111111111111", "positions_angstrom": [[9.02, 7.674, 5.901], [8.867, 9.801, 13.507], [3.437, 7.85, 10.571], [6.569, 7.898, 8.511], [5.704, 0.952, 7.553], [1.17, 4.961, 12.636], [4.841, 6.208, 12.813], [2.498, 1.569, 9.776], [7.184, 9.766, 5.963], [5.627, 4.313, 5.335], [6.888, 3.154, 7.22], [1.592, 3.904, 10.565], [9.786, 10.264, 5.861], [10.114, 6.482, 6.239], [3.222, 9.884, 6.181], [6.782, 3.162, 5.591], [9.711, 5.974, 11.82], [0.908, 5.041, 15.326], [4.653, 4.762, 6.601], [9.652, 3.538, 5.876], [5.674, 6.058, 10.219], [10.273, 0.148, 13.671], [3.261, 10.345, 7.733], [5.754, 2.817, 9.576], [5.967, 5.74, 11.777], [2.134, 7.762, 9.66], [9.138, 8.295, 12.929], [8.712, 7.203, 11.801], [9.175, 4.836, 8.498], [6.327, 1.685, 5.101], [5.993, 0.391, 6.029], [7.099, 10.117, 9.972], [1.292, 0.783, 13.592], [0.166, 2.249, 5.734], [3.303, 5.57, 6.176], [1.702, 9.413, 9.528], [5.41, 5.811, 7.566], [2.508, 6.942, 6.593], [5.632, 9.458, 12.202], [5.437, 2.837, 11.148], [7.731, 8.804, 9.218], [2.224, 7.022, 8.186], [3.272, 8.268, 6.101], [9.987, 6.098, 7.831], [8.67, 9.215, 6.392], [1.891, 0.118, 5.56], [8.505, 7.948, 10.36], [4.352, 3.371, 7.437], [6.1, 1.476, 11.68], [10.084, 5.055, 5.429], [0.534, 0.724, 6.263], [9.888, 4.493, 9.903], [1.067, 7.062, 5.882], [2.376, 10.066, 13.686], [7.314, 6.493, 12.27], [8.748, 9.251, 8.013], [8.274, 3.358, 5.02], [9.363, 3.619, 7.459], [5.638, 2.512, 8.026], [3.865, 2.853, 11.539], [6.67, 10.445, 11.541], [6.158, 4.092, 11.889], [0.545, 5.252, 11.017], [4.597, 10.316, 5.461], [0.81, 0.624, 7.893], [6.348, 6.304, 8.766], [2.318, 2.582, 11.071], [1.88, 5.353, 14.003], [2.168, 0.381, 8.783], [7.698, 5.417, 8.762], [8.11, 0.099, 12.293], [1.143, 6.67, 10.411], [0.848, 6.434, 16.926], [6.379, 6.718, 16.015], [7.94, 0.289, 19.344], [2.031, 0.756, 23.548], [1.83, 9.912, 19.844], [0.228, 6.548, 18.814], [3.78, 7.155, 23.979], [3.78, 9.962, 23.92], [7.279, 9.964, 23.928], [7.282, 1.905, 23.978], [3.781, 4.712, 23.925], [7.309, 3.142, 20.367], [8.309, 5.79, 19.47], [3.555, 8.631, 20.299], [9.021, 4.759, 21.972], [4.575, 8.222, 14.79], [9.03, 7.48, 22.164], [9.03, 0.758, 23.55], [5.529, 10.007, 21.966], [4.458, 10.408, 16.14], [3.905, 2.748, 16.617], [6.149, 10.117, 19.773], [0.448, 0.981, 19.843], [2.031, 6.006, 23.552], [0.202, 8.723, 20.284], [5.147, 6.157, 19.269], [9.02, 10.007, 21.966], [9.264, 5.375, 16.942], [7.279, 4.714, 23.933], [5.53, 4.758, 21.971], [5.532, 0.757, 23.552], [1.845, 1.764, 17.646], [5.63, 4.219, 19.7], [5.51, 8.894, 18.226], [3.781, 1.903, 23.978], [0.282, 3.343, 22.452], [2.056, 3.221, 16.197], [1.911, 2.619, 19.513], [2.029, 4.754, 21.97], [8.217, 7.947, 17.866], [3.783, 8.592, 22.449], [2.032, 2.228, 22.16], [5.531, 7.48, 22.166], [2.028, 10.003, 21.965], [4.052, 7.632, 18.668], [9.882, 4.601, 18.85], [0.279, 9.962, 23.918], [0.282, 7.155, 23.978], [5.483, 1.162, 18.746], [9.226, 2.79, 18.293], [0.282, 8.592, 22.448], [2.62, 9.488, 17.971], [7.281, 3.348, 22.455], [8.996, 1.796, 19.951], [7.282, 7.156, 23.98], [3.782, 3.343, 22.452], [0.203, 3.458, 20.348], [7.464, 6.007, 17.531], [0.283, 1.903, 23.977], [9.03, 6.009, 23.555], [5.533, 2.23, 22.166], [7.282, 8.487, 20.394], [9.01, 7.709, 19.652], [5.532, 6.008, 23.556], [9.031, 2.231, 22.164], [0.28, 4.713, 23.923], [6.411, 4.351, 17.894], [3.857, 0.979, 17.678], [1.334, 4.241, 17.924], [2.031, 7.477, 22.162], [3.765, 3.501, 20.087], [7.28, 8.597, 22.452], [3.097, 4.35, 14.545], [0.645, 8.153, 16.161], [8.878, 4.603, 14.177], [3.083, 0.98, 19.742], [7.964, 9.782, 14.839], [4.504, 6.089, 15.071], [9.824, 0.112, 16.906], [6.25, 8.976, 16.001], [9.504, 1.568, 9.962], [3.008, 6.838, 17.007], [2.474, 6.866, 14.094], [1.431, 1.812, 14.857], [4.639, 1.725, 14.132], [1.52, 1.693, 12.209], [3.84, 8.289, 12.578], [2.651, 8.925, 15.706]]}, "structure_after_r2SCAN": {"cell_angstrom": [10.5, 10.5, 29.0], "elements": "O Si O O O O O O O O O O O Si Si Si O O Si Si O O O O Si Si O Si Si O Si O Si O O O O Si O Si Si O O O Si O O O O O Si O O O O O O O Si O Si O Si O O Si Si Si Si O O O Hf O O Hf Hf O O O O O O O O O O O O Hf O O O Hf O Hf O O O O O O Hf O Hf O O Hf Hf Hf O O Hf O O O Hf Hf O O O O Hf O Hf Hf O Hf O Hf O Hf O O Hf Hf O O O Hf O O O Hf O O Rb O O Eu Rb Eu Rb O O O Rb O Eu Eu", "tags": "0110011100010000110011011111000110010011100000101001011000011110001100111112112222211121222111121121222111221121222211221121212211222112221112121111111111111111", "positions_angstrom": [[9.02, 7.674, 5.901], [8.965, 9.9, 13.392], [3.548, 7.893, 10.437], [6.569, 7.898, 8.511], [5.704, 0.952, 7.553], [1.158, 4.933, 12.559], [4.874, 6.217, 12.794], [2.547, 1.624, 9.686], [7.184, 9.766, 5.963], [5.627, 4.313, 5.335], [6.888, 3.154, 7.22], [1.69, 4.013, 10.442], [9.786, 10.264, 5.861], [10.114, 6.482, 6.239], [3.222, 9.884, 6.181], [6.782, 3.162, 5.591], [9.749, 6.039, 11.748], [0.96, 5.085, 15.214], [4.653, 4.762, 6.601], [9.652, 3.538, 5.876], [5.69, 6.04, 10.218], [10.392, 0.198, 13.508], [3.261, 10.345, 7.733], [5.81, 2.837, 9.562], [6.006, 5.75, 11.777], [2.181, 7.79, 9.639], [9.17, 8.356, 12.89], [8.737, 7.251, 11.781], [9.175, 4.836, 8.498], [6.327, 1.685, 5.101], [5.993, 0.391, 6.029], [7.076, 10.162, 9.905], [1.387, 0.872, 13.43], [0.166, 2.249, 5.734], [3.303, 5.57, 6.176], [1.718, 9.442, 9.551], [5.41, 5.811, 7.566], [2.508, 6.942, 6.593], [5.785, 9.456, 12.207], [5.486, 2.862, 11.131], [7.715, 8.827, 9.207], [2.224, 7.022, 8.186], [3.272, 8.268, 6.101], [9.987, 6.098, 7.831], [8.67, 9.215, 6.392], [1.891, 0.118, 5.56], [8.501, 7.998, 10.35], [4.352, 3.371, 7.437], [6.134, 1.497, 11.669], [10.084, 5.055, 5.429], [0.534, 0.724, 6.263], [9.916, 4.499, 9.892], [1.067, 7.062, 5.882], [2.488, 10.174, 13.469], [7.358, 6.508, 12.244], [8.748, 9.251, 8.013], [8.274, 3.358, 5.02], [9.363, 3.619, 7.459], [5.638, 2.512, 8.026], [3.908, 2.894, 11.47], [6.742, 10.485, 11.495], [6.214, 4.1, 11.894], [0.586, 5.295, 10.967], [4.597, 10.316, 5.461], [0.81, 0.624, 7.893], [6.348, 6.304, 8.766], [2.369, 2.671, 10.956], [1.922, 5.388, 13.885], [2.168, 0.381, 8.783], [7.698, 5.417, 8.762], [8.232, 0.169, 12.138], [1.2, 6.732, 10.423], [0.862, 6.489, 16.802], [6.592, 6.822, 15.716], [7.946, 0.414, 19.176], [2.087, 0.89, 23.336], [1.858, 10.084, 19.681], [0.255, 6.628, 18.689], [3.836, 7.288, 23.768], [3.836, 10.095, 23.708], [7.335, 10.097, 23.716], [7.338, 2.039, 23.766], [3.837, 4.846, 23.713], [7.354, 3.292, 20.157], [8.315, 5.94, 19.262], [3.644, 8.856, 20.129], [9.077, 4.893, 21.76], [4.582, 8.253, 14.765], [9.086, 7.614, 21.952], [9.086, 0.892, 23.338], [5.585, 10.141, 21.754], [4.484, 10.55, 15.974], [3.931, 2.906, 16.535], [6.164, 10.171, 19.584], [0.48, 1.128, 19.655], [2.087, 6.14, 23.34], [0.254, 8.858, 20.068], [4.973, 6.274, 19.23], [9.076, 10.141, 21.754], [9.353, 5.454, 16.785], [7.335, 4.848, 23.722], [5.586, 4.892, 21.759], [5.588, 0.891, 23.34], [1.857, 1.85, 17.463], [5.639, 4.399, 19.536], [5.542, 8.907, 18.054], [3.837, 2.036, 23.766], [0.338, 3.477, 22.24], [2.072, 3.308, 16.073], [1.948, 2.765, 19.336], [2.084, 4.888, 21.758], [8.275, 8.091, 17.674], [3.839, 8.726, 22.237], [2.088, 2.362, 21.948], [5.587, 7.613, 21.955], [2.084, 10.137, 21.753], [4.009, 7.767, 18.535], [9.884, 4.708, 18.747], [0.335, 10.096, 23.706], [0.338, 7.288, 23.766], [5.529, 1.199, 18.54], [9.238, 2.92, 18.139], [0.337, 8.725, 22.236], [2.654, 9.593, 17.829], [7.337, 3.482, 22.243], [9.009, 1.901, 19.782], [7.338, 7.29, 23.768], [3.838, 3.477, 22.24], [0.253, 3.58, 20.171], [7.582, 6.165, 17.301], [0.339, 2.037, 23.765], [9.086, 6.142, 23.343], [5.589, 2.364, 21.954], [7.34, 8.602, 20.193], [9.06, 7.841, 19.471], [5.588, 6.141, 23.344], [9.087, 2.365, 21.952], [0.336, 4.846, 23.711], [6.337, 4.657, 17.688], [3.887, 1.107, 17.516], [1.348, 4.318, 17.796], [2.087, 7.611, 21.95], [3.814, 3.619, 19.907], [7.336, 8.731, 22.24], [3.126, 4.373, 14.406], [0.617, 8.198, 16.046], [8.946, 4.564, 14.053], [3.111, 1.131, 19.533], [8.073, 10.003, 14.714], [4.562, 6.1, 15.116], [9.882, 0.235, 16.791], [6.343, 9.104, 15.852], [9.553, 1.579, 9.976], [2.996, 6.902, 16.886], [2.488, 6.903, 13.946], [1.53, 1.866, 14.712], [4.765, 1.939, 14.117], [1.519, 1.803, 12.06], [3.883, 8.347, 12.513], [2.636, 9.04, 15.576]]}, "run_times": ["melt and quench of 2 cells with the learned potential PET-MAD, 64 runs (160 atoms): 1,997 to 6,272 s each on 4 vCPUs (AMD EPYC, Intel Xeon).", "r²SCAN relaxation in VASP, 124 runs (160 atoms): 859 to 5,820 s each on 16 vCPUs (AMD EPYC, Intel Xeon).", "HSE06 single point in VASP, 4 runs (160 atoms): 1,174 to 1,704 s each on 16 vCPUs (AMD EPYC).", "r²SCAN relaxation in VASP, with no result as it passed its time limit: 24,004 s on 16 vCPUs (AMD EPYC)."]}